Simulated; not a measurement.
{"formula": "InN", "space_group": "Fm-3m", "property": "Seebeck coefficient against doping and temperature", "of": {"carriers": "electrons"}, "method": {"name": "Boltzmann equation at a constant relaxation time, on r²SCAN's bands with spin–orbit coupling", "program": "The DFT code and BoltzTraP2 26.3.1", "known_error": "In our tests on 18 doped crystals with gaps under 1 eV in r²SCAN, it missed 76 measured coefficients by 24 μV/K in the median, and nine in ten by under 100."}, "notes": ["BoltzTraP2 interpolated the bands from 479 k-points that symmetry leaves distinct, and misses further points near the edges by about 1 meV.", "The undoped values hang on the gap, and the coefficient above all on the assumption that electrons and holes have the same relaxation time. At 300 K they hold only for a perfect crystal, since a real one's defects can outnumber so few carriers. At 300 K the coefficient can be tens of μV/K off, since the sums count no state over 18 kT from the Fermi level.", "Each mass is that of one parabolic band with as many electrons and the same conductivity or Seebeck coefficient. Those are of the electrons alone, and count the undoped crystal's own among them.", "While one sign of carrier conducts, the coefficient depends on how the relaxation time changes with energy, and not on its length. The second set of values has scattering in proportion to the density of states, which in doped crystals missed measurements by more, nearly always falling short, and sometimes had the wrong sign.", "Doping only moves the Fermi level in the static crystal's bands, which is crude at 10²¹ per cm³. Phonon drag and polarons are left out, and whether the crystal can be so doped or so heated isn't calculated.", "The remaining notes are on the crystal's structure and ground state.", "A real form can lie above another if it is made at high pressure or temperature. DFT can also misrank two forms, as r²SCAN puts rutile above anatase, and hcp Co above bcc."], "caution": "Some of these results are doubtful; see the notes after them.", "structure": {"cell": {"a": 4.655}, "sites": [["In", "4a", 0, 0, 0], ["N", "4b", 0.5, 0.5, 0.5]], "relaxed_in": "r²SCAN", "starting_structure": "a calculated one from the Materials Project"}, "values": {"net_doping_per_cm3": [1e+18, 1e+19, 1e+20, 1e+21], "seebeck_coefficient_microvolt_per_K": {"300 K": [-194, -62, null, null], "600 K": [-176, -115, null, null], "900 K": [-62, -117, null, null]}, "seebeck_coefficient_with_scattering_by_density_of_states_microvolt_per_K": {"300 K": [-147, -32, null, null], "600 K": [-190, -69, null, null], "900 K": [-132, -91, null, null]}, "conductivity_over_relaxation_time_1e18_per_ohm_m_s": {"300 K": [0.29, 2.5, null, null], "600 K": [0.44, 2.4, null, null], "900 K": [1.8, 2.8, null, null]}, "undoped_seebeck_coefficient_microvolt_per_K": {"300 K": -343, "600 K": -112, "900 K": -48}, "undoped_seebeck_coefficient_with_scattering_by_density_of_states_microvolt_per_K": {"300 K": -556, "600 K": -226, "900 K": -137}, "undoped_conductivity_over_relaxation_time_1e18_per_ohm_m_s": {"300 K": 0.0024, "600 K": 0.31, "900 K": 1.7}, "undoped_carriers_of_each_sign_per_cm3": {"300 K": 6800000000000000.0, "600 K": 1e+18, "900 K": 6e+18}, "fermi_level_above_the_conduction_band_bottom_eV": {"300 K": [0.02, 0.17, null, null], "600 K": [0.0, 0.15, null, null], "900 K": [0.07, 0.15, null, null]}, "conductivity_mass_in_electron_masses": {"300 K": [0.098, 0.11, null, null], "600 K": [0.11, 0.12, null, null], "900 K": [0.12, 0.13, null, null]}, "seebeck_mass_in_electron_masses": {"300 K": [0.091, 0.097, null, null], "600 K": [0.095, 0.1, null, null], "900 K": [0.1, 0.11, null, null]}, "highest_power_factor_over_relaxation_time_1e10_W_per_m_K2_s": {"300 K": 1.2, "600 K": 3.2, "900 K": 6.9}, "doping_at_that_power_factor_per_cm3": {"300 K": 2e+18, "600 K": 9e+18, "900 K": 7e+19}, "seebeck_coefficient_at_that_power_factor_microvolt_per_K": {"300 K": -133, "600 K": -121, "900 K": -74}, "with_a_coefficient_of_at_least_100_microvolt_per_K": {"highest_power_factor_over_relaxation_time_1e10_W_per_m_K2_s": {"900 K": 5.7}, "doping_at_that_power_factor_per_cm3": {"900 K": 3e+19}, "seebeck_coefficient_at_that_power_factor_microvolt_per_K": {"900 K": -100}}, "gap_of_these_bands_eV": 0.41}, "ground_state": {"method": "r²SCAN", "program": "dft", "energy_above_hull_meV_per_atom": 169, "magnetic_order": "none"}, "notes_on_the_results": {"notes": ["The undoped crystal's own electrons and holes change the coefficient by 10 μV/K or more up to 10¹⁸ per cm³ at 600 K and up to 10¹⁹ at 900 K, and the second set's often at heavier doping and lower temperature too. Those values hang on the gap, and on giving electrons and holes the same relaxation time. r²SCAN usually makes a gap too narrow. HSE06 gives these bands a gap of 0.96 eV.", "The bands have a gap of 0.41 eV, against a gap of 0.43 eV without spin–orbit coupling.", "Within 0.3 eV of their bottom, the conduction bands have minima at Γ (one valley).", "A null Seebeck coefficient at one doping is where the Fermi level would lie over 0.5 eV beyond the gap, which wasn't calculated.", "The highest power factor is sought among the dopings of 10¹⁷ to 10²¹ per cm³ that give the coefficient the carriers' own sign, and leave the Fermi level within 0.5 eV of the gap. At 900 K it is still rising at one of those limits. At 900 K its coefficient is under 100 μV/K in size, so the carriers' own conduction of heat would leave a poor thermoelectric.", "The remaining notes are on the crystal's structure and ground state.", "The crystal lies 169 meV per atom above another structure of this formula, a measured one (COD 1010169) in space group P6_3mc.", "In r²SCAN, a gap as narrow as this crystal's is often half the real one, or less."]}, "run_times": {"this_property": ["r²SCAN+SOC single point with band energies, 4 runs (2 atoms, 9×9×9 k-mesh): from 5 s (bands at 56 k-points) to 9 s (bands at 253 k-points) on 4 vCPUs (AMD EPYC), summing to 28 s.", "BoltzTraP2, band interpolation and Boltzmann transport (2 atoms, 4 bands, 479 irreducible k-points): 41 s on 4 vCPUs (Intel Xeon).", "BoltzTraP2, band interpolation and search for valleys (2 atoms, 4 bands, 479 irreducible k-points): 46 s on 4 vCPUs (Intel Xeon).", "Together these used 7.7 vCPU-minutes."]}}